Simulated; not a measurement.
{"formula": "Ti2PdPt", "space_group": "P4/mmm", "property": "a calculation that gave no result", "of": {"calculation": "magnetocrystalline anisotropy", "settings": {"functional": "r2SCAN", "self-consistent": false}}, "method": {"name": "magnetocrystalline anisotropy, for the crystal as relaxed in r²SCAN", "program": "dft"}, "notes": ["The remaining notes are on the crystal's structure and ground state.", "r²SCAN can give a metal moments that are too large, or that the real one lacks, and can choose the wrong order."], "structure": {"cell": {"a": 4, "c": 3.849}, "sites": [["Ti", "2e", 0, 0.5, 0.5], ["Pd", "1a", 0, 0, 0], ["Pt", "1c", 0.5, 0.5, 0]], "relaxed_in": "r²SCAN", "starting_structure": "a calculated one from the Alexandria database"}, "ground_state": {"method": "r²SCAN", "program": "dft", "energy_above_hull_meV_per_atom": 24, "magnetic_order": "antiferromagnetic"}, "notes_on_the_results": {"notes": ["The anisotropy is not settled, since the spins' response to spin–orbit coupling could not be solved."]}, "run_times": {"this_calculation": ["r²SCAN single point with force-theorem magnetic anisotropy, stopped by an error (8 atoms, 432 k-points, spin-polarised): 29 s on 16 vCPUs (AMD EPYC)."]}}